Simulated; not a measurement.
{"formula": "CdZnTe2", "space_group": "P3m1", "property": "Seebeck coefficient against doping and temperature", "of": {"carriers": "holes"}, "method": {"name": "Boltzmann equation at a constant relaxation time, on r²SCAN's bands with spin–orbit coupling and without rVV10", "program": "The DFT code and BoltzTraP2 26.3.1"}, "notes": ["BoltzTraP2 interpolated the bands from 86 k-points that symmetry leaves distinct, and misses further points near the edges by about 1 meV.", "Each mass is that of one parabolic band with as many holes and the same conductivity or Seebeck coefficient.", "The values without an axis are for grains of all orientations side by side.", "While one sign of carrier conducts, the coefficient depends on how the relaxation time changes with energy, and not on its length. The second set of values has scattering in proportion to the density of states, which in doped crystals missed measurements by more, nearly always falling short, and sometimes had the wrong sign.", "Doping only moves the Fermi level in the static crystal's bands, which is crude at 10²¹ per cm³. Phonon drag and polarons are left out, and whether the crystal can be so doped or so heated isn't calculated.", "The remaining notes are on the crystal's structure and ground state.", "The gap in r²SCAN+rVV10 is typically 20 to 30% too narrow, by our tests.", "With spin–orbit coupling a gap in r²SCAN+rVV10 is usually too narrow, so it needn't be nearer the real one than the gap without."], "caution": "Some of these results are doubtful; see the notes after them.", "structure": {"cell": {"a": 4.434, "c": 7.355}, "sites": [["Cd", "1a", 0, 0, 0], ["Zn", "1b", "1/3", "2/3", 0.4924], ["Te", "1a", 0, 0, 0.3819], ["Te", "1b", "1/3", "2/3", 0.8508]], "relaxed_in": "r²SCAN+rVV10", "starting_structure": "a calculated one from the Alexandria database"}, "values": {"net_doping_per_cm3": [1e+18, 1e+19, 1e+20, 1e+21], "seebeck_coefficient_microvolt_per_K": {"300 K": [374, 193, 87, 28], "600 K": [510, 319, 165, 57], "900 K": [588, 399, 222, 83]}, "seebeck_coefficient_with_scattering_by_density_of_states_microvolt_per_K": {"300 K": [294, 116, 23, 14], "600 K": [409, 217, 75, 28], "900 K": [428, 291, 127, 42]}, "seebeck_coefficient_by_axis_microvolt_per_K": {"a": {"300 K": [370, 188, 79, 29], "600 K": [500, 309, 157, 58], "900 K": [580, 390, 216, 84]}, "c": {"300 K": [421, 239, 121, 26], "600 K": [566, 372, 198, 54], "900 K": [622, 435, 245, 80]}}, "conductivity_over_relaxation_time_1e18_per_ohm_m_s": {"300 K": [0.069, 0.62, 4.0, 32], "600 K": [0.048, 0.46, 3.9, 32], "900 K": [0.04, 0.4, 3.7, 31]}, "conductivity_over_relaxation_time_by_axis_1e18_per_ohm_m_s": {"a": {"300 K": [0.093, 0.83, 5.0, 37], "600 K": [0.061, 0.59, 4.7, 36], "900 K": [0.049, 0.48, 4.3, 35]}, "c": {"300 K": [0.02, 0.2, 2.1, 23], "600 K": [0.022, 0.22, 2.3, 23], "900 K": [0.023, 0.23, 2.3, 22]}}, "undoped_seebeck_coefficient_microvolt_per_K": {"600 K": -571, "900 K": -398}, "undoped_seebeck_coefficient_with_scattering_by_density_of_states_microvolt_per_K": {"600 K": -848, "900 K": -576}, "undoped_seebeck_coefficient_by_axis_microvolt_per_K": {"a": {"600 K": -508, "900 K": -371}, "c": {"600 K": -738, "900 K": -470}}, "undoped_conductivity_over_relaxation_time_1e18_per_ohm_m_s": {"600 K": 0.00013, "900 K": 0.0066}, "undoped_conductivity_over_relaxation_time_by_axis_1e18_per_ohm_m_s": {"a": {"600 K": 0.00014, "900 K": 0.0072}, "c": {"600 K": 0.00011, "900 K": 0.0055}}, "undoped_carriers_of_each_sign_per_cm3": {"600 K": 500000000000000.0, "900 K": 2.8e+16}, "fermi_level_below_the_valence_band_top_eV": {"300 K": [-0.05, 0.02, 0.13, 0.41], "600 K": [-0.17, -0.05, 0.1, 0.4], "900 K": [-0.32, -0.14, 0.06, 0.39]}, "conductivity_mass_in_electron_masses": {"300 K": [0.41, 0.46, 0.7, 0.87], "600 K": [0.59, 0.61, 0.73, 0.89], "900 K": [0.7, 0.71, 0.77, 0.92]}, "seebeck_mass_in_electron_masses": {"300 K": [0.4, 0.42, 0.66, 0.95], "600 K": [0.57, 0.59, 0.76, 0.96], "900 K": [0.73, 0.74, 0.83, 0.97]}, "highest_power_factor_over_relaxation_time_1e10_W_per_m_K2_s": {"300 K": 4.3, "600 K": 14, "900 K": 24}, "doping_at_that_power_factor_per_cm3": {"300 K": 3e+20, "600 K": 4e+20, "900 K": 4e+20}, "seebeck_coefficient_at_that_power_factor_microvolt_per_K": {"300 K": 60, "600 K": 103, "900 K": 128}, "with_a_coefficient_of_at_least_100_microvolt_per_K": {"highest_power_factor_over_relaxation_time_1e10_W_per_m_K2_s": {"300 K": 2.7}, "doping_at_that_power_factor_per_cm3": {"300 K": 6e+19}, "seebeck_coefficient_at_that_power_factor_microvolt_per_K": {"300 K": 100}}, "gap_of_these_bands_eV": 1.01}, "ground_state": {"method": "r²SCAN+rVV10", "program": "dft", "energy_above_hull_meV_per_atom": 25, "magnetic_order": "none"}, "notes_on_the_results": {"notes": ["The bands have a gap of 1.01 eV, against a gap of 1.28 eV without spin–orbit coupling.", "Within 0.3 eV of their top, the valence bands have maxima at Γ (one valley) and at Γ (one valley, 0.17 eV lower).", "The undoped values hang on the gap, and the coefficient above all on the assumption that electrons and holes have the same relaxation time. At 600 and 900 K they hold only for a perfect crystal, since a real one's defects can outnumber so few carriers. At 600 K the coefficient can be tens of μV/K off, since the sums count no state over 18 kT from the Fermi level. At 300 K the gap is too wide for the sums to give them.", "The highest power factor is sought among the dopings of 10¹⁷ to 10²¹ per cm³ that give the coefficient the carriers' own sign, and leave the Fermi level within 0.5 eV of the gap. At 300 K its coefficient is under 100 μV/K in size, so the carriers' own conduction of heat would leave a poor thermoelectric.", "The remaining notes are on the crystal's structure and ground state.", "Another structure of this formula, one from the Materials Project in space group I-42d, lies 22 meV per atom below the crystal."], "on_the_method": {"known_error": "In our only tests with gaps over 1 eV in r²SCAN, on three oxides and TiCoSb, whose gaps reach 2.2 eV, it fell short of all 14 measured coefficients, typically by a third."}}, "run_times": {"this_property": ["r²SCAN single point, 2 runs (4 atoms): 3 s (75 k-points) and 6 s (375 k-points) on 4 vCPUs (AMD EPYC).", "r²SCAN single point with band energies, 2 runs (4 atoms, 75 k-points): 4 s (bands at 7 k-points) and 7 s (bands at 68 k-points) on 4 vCPUs (AMD EPYC).", "r²SCAN+SOC single point with band energies, 4 runs (4 atoms, 75 k-points): from 10 s (bands at 6 k-points) to 21 s (bands at 18 k-points) on 4 vCPUs (AMD EPYC), summing to 70 s.", "BoltzTraP2, band interpolation and Boltzmann transport (4 atoms, 12 bands, 86 irreducible k-points): 15 s on 4 vCPUs (Intel Xeon).", "BoltzTraP2, band interpolation and search for valleys (4 atoms, 12 bands, 86 irreducible k-points): 11 s on 4 vCPUs (Intel Xeon).", "Together these used 7.7 vCPU-minutes."]}}